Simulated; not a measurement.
{"formula": "Mg5AuIn2", "space_group": "Pbam", "property": "Mössbauer parameters", "of": {"nucleus": "197Au"}, "method": {"name": "r²SCAN", "program": "dft", "known_error": "Those of linear gold(I) were 11 to 38% too small, and those of square-planar gold(III) up to 1.9 mm/s off, most of all where the measured one is near zero."}, "notes": ["Spin–orbit coupling is left out, which can move the gradients at and beside Au and In. In our tests it moved some heavy elements' by next to nothing, and Bi's in Bi₂Se₃ by over half.", "The line was fitted to shifts from −1.47 to +2.45 mm/s, so one outside that range may be further off."], "values": {"sites": {"Au": {"isomer_shift_mm_per_s": null, "quadrupole_splitting_mm_per_s": 0.92, "Vzz_1e21_V_per_m2": 8.28, "asymmetry": 0.56, "Vzz_axis": "at 89° to its shortest bond (to Mg)"}}}, "structure": {"cell": {"a": 6.101, "b": 11.98, "c": 4.639}, "sites": [["Mg", "2a", 0, 0, 0], ["Mg", "4g", 0.0913, 0.2695, 0], ["Mg", "4h", 0.1679, 0.5982, 0.5], ["Au", "2c", 0, 0.5, 0], ["In", "4h", 0.1497, 0.8539, 0.5]], "relaxed_in": "r²SCAN", "starting_structure": "a calculated one from the Alexandria database"}, "ground_state": {"method": "r²SCAN", "program": "dft", "energy_above_hull_meV_per_atom": 39, "magnetic_order": "none"}, "notes_on_the_results": {"notes": ["The parameters are for atoms at rest. Velocities are for the γ ray of 77.3 keV. The splitting has the sign of eQVzz, for the ground level's tabulated quadrupole moment Q of +547 mb (Stone, IAEA, INDC(NDS)-0833, 2021).", "At Au the isomer shift comes out as +5.35 mm/s.", "At Au, a coarser mesh of k-points changes the quadrupole splitting by 0.05 mm/s.", "By Löwdin's projections in the DFT code, Au's d orbitals hold 9.81 electrons, and dxy + dx²−y² − (dxz + dyz)/2 − dz² is −0.01, with z along the axis of Vzz. These counts move charge from anions to cations, so they compare only between sites with like neighbours, and to about 0.03 electron. A positive imbalance makes Vzz more positive, but uneven p orbitals, which aren't counted, often outweigh it.", "The isomer shift is against a source in Pt, from the density at the nucleus by a straight line that is fitted to the measured shifts of 12 sites. It misses those by nearly a fifth of their range, so the shift isn't given as a value."]}, "run_times": {"this_property": ["r²SCAN single point with electric field gradients (16 atoms, 560 k-points): 1.7 min on 4 vCPUs (Intel Xeon).", "r²SCAN single point with electric field gradients on a coarser k-mesh as a check (16 atoms, 252 k-points): 78 s on 4 vCPUs (Intel Xeon).", "r²SCAN single point (16 atoms, 252 k-points): 15 s on 16 vCPUs (AMD EPYC).", "Together these used 16 vCPU-minutes."]}}